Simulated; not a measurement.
{"formula": "Ba2IrAgC", "space_group": "P4/mmm", "property": "Mössbauer parameters", "of": {"nucleus": "193Ir"}, "method": {"name": "r²SCAN", "program": "dft", "known_error": "These runs use's own PAW data, which differ from the ground state's."}, "notes": ["Spin–orbit coupling is left out, which can move the gradients at and beside Ir. In our tests it moved some heavy elements' by next to nothing, and Bi's in Bi₂Se₃ by over half."], "structure": {"cell": {"a": 5.874, "c": 3.864}, "sites": [["Ba", "2e", 0, 0.5, 0.5], ["Ir", "1a", 0, 0, 0], ["Ag", "1c", 0.5, 0.5, 0], ["C", "1b", 0, 0, 0.5]], "relaxed_in": "r²SCAN", "starting_structure": "a calculated one from the Alexandria database"}, "values": {"sites": {"Ir": {"isomer_shift_mm_per_s": 1.87, "quadrupole_splitting_mm_per_s": -14.08, "Vzz_1e21_V_per_m2": -91.3, "asymmetry": 0, "Vzz_axis": "along c (towards a neighbouring C)"}}}, "ground_state": {"method": "r²SCAN", "program": "dft", "energy_above_hull_meV_per_atom": 34, "magnetic_order": "none"}, "notes_on_the_results": {"notes": ["The parameters are for atoms at rest. Velocities are for the γ ray of 73 keV. The splitting has the sign of eQVzz, for the ground level's tabulated quadrupole moment Q of +751 mb (Stone, IAEA, INDC(NDS)-0833, 2021).", "By Löwdin's projections in the DFT code, Ir's d orbitals hold 7.82 electrons, and dxy + dx²−y² − (dxz + dyz)/2 − dz² is +0.75, with z along the axis of Vzz. These counts move charge from anions to cations, so they compare only between sites with like neighbours, and to about 0.03 electron. A positive imbalance makes Vzz more positive, but uneven p orbitals, which aren't counted, often outweigh it.", "The isomer shift is against Ir metal, from the density at the nucleus by a straight line that is fitted to the measured shifts of 7 sites. So few sites make the known error itself unsure, and five of them are complex ions, which we calculated in salts of our own choice."]}, "run_times": {"this_property": ["r²SCAN single point with electric field gradients (5 atoms, 2,940 k-points): 24 s on 4 vCPUs (Intel Xeon).", "r²SCAN single point with electric field gradients on a coarser k-mesh as a check (5 atoms, 1,408 k-points): 24 s on 4 vCPUs (Intel Xeon).", "r²SCAN single point (5 atoms, 648 k-points): 40 s on 4 vCPUs (Intel Xeon).", "Together these used 5.9 vCPU-minutes."]}}